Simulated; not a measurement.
{"formula": "BeTe0.108Se0.892", "space_group": "F-43m", "property": "random alloy", "of": {"alloy": "BeTe1-xSex", "x": 0.892}, "method": {"name": "r²SCAN on a special quasirandom cell of 130 atoms, at 0 K and without the entropy of mixing; the gap is HSE06's without spin–orbit coupling, self-consistent on one k-point, plus what a dense mesh adds in the end members, and with degenerate band edges averaged", "program": "The DFT code, and icet 4.0 for the arrangement", "known_error": "In our tests on 14 alloys of tetrahedral semiconductors, the gap (with spin–orbit coupling, where that was calculated) was on average 0.2 eV narrower than the measured one (mostly at low temperature); and outside the nitrides the bowing was on average 0.1 eV off, and usually too small."}, "notes": ["The distances are means over each shared site's 4 nearest atoms.", "The formation energy is relative to hcp Be, trigonal Se and trigonal Te."], "structure": {"cell": {"a": 5.217}, "sites": [["Be", "4a", 0, 0, 0], [{"Te": 0.108, "Se": 0.892}, "4c", 0.25, 0.25, 0.25]], "relaxed_in": "r²SCAN", "starting_structure": "one between the relaxed BeTe and BeSe, both begun in the structure of BeTe, which is a calculated one from the Materials Project"}, "values": {"band_gap_eV": 3.26, "band_gap_with_spin_orbit_eV": 3.09, "gap_type": "indirect", "valence_top_at": "Γ", "conduction_bottom_at": "X", "bowing_at_this_x_eV": 1.5, "bowing_with_spin_orbit_eV": 1.62, "end_members_gaps_in_this_structure_eV": {"BeTe": 2.7, "BeSe": 3.49}, "mixing_energy_meV_per_atom": 14.7, "interaction_parameter_eV_per_shared_site": 0.306, "formation_energy_eV_per_atom": -0.873, "density_g_per_cm3": 4.36, "volume_Å3_per_atom": 17.75, "volume_above_vegards_law_percent": 0.1, "mean_nearest_neighbour_distances_Å": {"Be–Te": 2.39, "Be–Se": 2.24}}, "ground_state": {"method": "r²SCAN", "program": "dft", "energy_above_hull_meV_per_atom": 15}, "notes_on_the_results": {"notes": ["The gap with spin–orbit coupling is HSE06's, less the 0.17 eV that the coupling takes from r²SCAN's gap in this cell.", "The structure is the supercell's average, in BeTe's symmetry, and the atoms lie up to 0.20 Å from its sites. A learned potential took the relaxation's first steps, and DFT finished it."]}, "run_times": {"this_property": ["r²SCAN single point, 3 runs (2 atoms): from 3 s (5×5×5 k-mesh) to 4 s (9×9×9 k-mesh) on 4 vCPUs (Intel Xeon), summing to 11 s.", "r²SCAN relaxation (2 atoms, 6×6×6 k-mesh, 4 steps): 5 s on 4 vCPUs (Intel Xeon).", "r²SCAN single point with band energies, 2 runs (2 atoms, 6×6×6 k-mesh): 4 s (bands at 5 k-points) and 6 s (bands at 52 k-points) on 4 vCPUs (Intel Xeon).", "r²SCAN+SOC single point with band energies, 2 runs (2 atoms, 5×5×5 k-mesh): 4 s (bands at 9 k-points) and 5 s (with a search for the band edges over many further k-points) on 4 vCPUs (Intel Xeon).", "The learned potential PET-MAD, first guess at the structure, which DFT may not use (2 atoms): 9 s on 4 vCPUs (AMD EPYC).", "r²SCAN single point, 4 runs (2 atoms): from 4 s (7×7×7 k-mesh, spin-polarised) to 9 s (520 k-points) on 4 vCPUs (AMD EPYC), summing to 25 s.", "r²SCAN relaxation (2 atoms, 7×7×7 k-mesh, 4 steps): 5 s on 4 vCPUs (AMD EPYC).", "r²SCAN relaxation (130 atoms, 2×2×2 k-mesh, 4 steps): 2.3 min on 16 vCPUs (AMD EPYC).", "r²SCAN single point with band energies, 4 runs (2 atoms): from 3 s (7×7×7 k-mesh, bands at 68 k-points) to 6 s (65 k-points, bands at 2 k-points) on 4 vCPUs (AMD EPYC), summing to 18 s.", "r²SCAN single point with band energies (130 atoms, 1 k-point, bands at 4 k-points): 33 s on 16 vCPUs (AMD EPYC).", "The learned potential PET-MAD, relaxations of the shaken end members, with the choice of their supercell (130 atoms): 77 s on 4 vCPUs (AMD EPYC).", "HSE06 single point with band energies, 4 runs (2 atoms, bands at 2 k-points): from 5 s (6×6×6 k-mesh) to 10 s (65 k-points) on 16 vCPUs (AMD EPYC), summing to 28 s.", "icet and the learned potential PET-MAD, search for a special quasirandom structure, and its relaxation to start DFT from (130 atoms): 54 s on 4 vCPUs (AMD EPYC).", "r²SCAN+SOC single point with band energies, 2 runs (2 atoms, 65 k-points, bands at 2 k-points): 7 to 9 s each on 4 vCPUs (AMD EPYC).", "r²SCAN+SOC single point with band energies (130 atoms, 1 k-point, bands at 2 k-points): 2.1 min on 16 vCPUs (AMD EPYC).", "HSE06 single point with unfolded bands (130 atoms, 1 k-point, bands at 2 k-points): 20 min on 32 vCPUs (AMD EPYC).", "Together these used 13 vCPU-hours.", "Of these, the runs added for a random alloy's supercell (methods run: r²SCAN, a learned potential, HSE06, r²SCAN+SOC) used 13 vCPU-hours.", "A calculation may also rest on runs that weren't added for it.", "Its runs, timed or not, include those on its pure end members."]}}